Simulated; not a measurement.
{"formula": "BaSrMgGa", "space_group": "F-43m", "property": "optical response and colour of a metal", "method": {"name": "r²SCAN", "program": "dft", "known_error": "In our tests on 21 metals, its reflectance near 633 nm missed the measured one by 4 percentage points in the median, but by 19 to 28 in copper, TiN and AuAl₂, and in an earlier test by 38 in VN."}, "notes": ["The spectrum is that of independent particles, without local fields or spin–orbit coupling. The free electrons' damping isn't calculated, but taken as 0.1 eV. The transitions between bands are smeared by 0.1 eV, and their lifetimes, which would smooth peaks and dips, are left out.", "A reflectance is a flat surface's at normal incidence, and the colour is that of its mirror reflection in daylight. They and ε are means over polarisations. The film is free-standing and has that mean ε, and the sunlight is AM1.5G. The sphere is far smaller than the wavelength, and a value for a range is a mean over photon energy.", "The lowest plasmon is taken as the first energy at which ε₁ rises through zero with an ε₂ under 2, or under 5 if that zero is sharp. The strongest peak of energy loss can lie far higher. Over 8 eV ε₁ often grazes zero, so the plasmon can be many eV wide, and another zero could have counted. Its energy hasn't been tested against measurement."], "values": {"unscreened_plasma_energy_of_free_electrons_eV": 3.77, "lowest_plasmon_eV": 9.38, "interband_onset_eV": null, "reflectance_percent": {"450 nm": 62, "550 nm": 67, "633 nm": 60, "650 nm": 59}, "permittivity_at_633_nm": {"ε1": -5.9, "ε2": 19}, "interband_ε2": {"0.5 eV": 22, "0.75 eV": 42, "1 eV": 24, "1.25 eV": 20, "1.5 eV": 21, "2 eV": 19, "3 eV": 4.0, "5 eV": 2.6}, "plasmonic_quality_−ε1/ε2_at_633_nm": 0.31, "colour_CIELAB": {"L*": 85, "a*": -6, "b*": 2, "C*": 6}, "sunlight_absorbed_by_an_opaque_piece_percent": 39, "daylight_through_a_10_nm_film_percent": 28, "absorption_of_a_small_sphere_in_water_um2_per_um3": {"400 to 700 nm": 30, "700 to 1350 nm": 6.6}, "mean_interband_ε2_from_800_to_2500_nm": 26}, "structure": {"cell": {"a": 8.224}, "sites": [["Ba", "4a", 0, 0, 0], ["Sr", "4b", 0.5, 0.5, 0.5], ["Mg", "4c", 0.25, 0.25, 0.25], ["Ga", "4d", 0.75, 0.75, 0.75]], "relaxed_in": "r²SCAN", "starting_structure": "a calculated one from the Alexandria database"}, "ground_state": {"method": "r²SCAN", "program": "dft", "energy_above_hull_meV_per_atom": 109, "magnetic_order": "none"}, "notes_on_the_results": {"notes": ["The mean ε₁ first rises through zero at 0.63 eV, but with an ε₂ of 37 that is too damped to count as a plasmon. The lowest zero that is sharp, or has little loss, is the plasmon at 9.38 eV.", "Up to 8 eV, the mean ε₂ of the transitions between bands has 5 peaks, of which the lowest in energy and the most prominent are 42 at 0.8 eV, 6.3 at 3.8 eV, 3.1 at 5.4 eV and 1.7 at 7.5 eV. It is already over 1 at 0.3 eV, the lowest energy that is looked at, so no onset is given. A clear window, in which it stays under 1 just above the plasmon, is looked for only where the plasmon lies under 5 eV.", "Between 0.5 and 5 eV, a small sphere of it in water absorbs with its most prominent peak at 3.22 eV, where its cross-section for each volume is 103 μm² per μm³ and ε is −3.0 + 3.3i. By 5 eV that cross-section has risen further, to 186. The sphere's plasmon needs ε₁ near −3.5 and a small ε₂."]}, "run_times": {"this_property": ["r²SCAN single point with independent-particle optics (4 atoms, 432 k-points, 70 bands, k·p interpolation between the k-points): 34 s on 4 vCPUs (AMD EPYC)."]}}